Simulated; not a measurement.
{"formula": "MoNiRu", "space_group": "Cmcm", "property": "relaxed structure and formation energy", "method": {"name": "r²SCAN", "program": "dft", "known_error": "On alloys and other crystals with few anions or none in our tests, it missed measured formation enthalpies by 0.05 eV per atom and volumes by 1.5% on average. Its competing phases and elements may have used any of our builds. Put on one zero, their energies agreed within 0.13 meV per atom in nine of ten, but about one magnetic run in fifty ended in another state."}, "notes": ["A learned potential took the relaxation's first steps, and DFT finished it. No distortion of lower symmetry was looked for, except any that an order of spins or orbitals brings, so the crystal may be unstable against one.", "The hull is built from a list of measured and predicted phases of these elements, in the same method. Most of those were relaxed by a learned potential and then loosely by DFT, which in a few left the potential's cell as it was.", "In our tests the cohesive energies of 22 transition metals missed by 0.4 eV per atom on average, and a compound carries its elements' errors in proportion.", "The states at the Fermi level are averaged over about 0.1 eV.", "The formation energy is relative to bcc Mo, ferromagnetic fcc Ni and hcp Ru.", "Our list of phases has no other structure of this formula, so none was compared."], "structure": {"cell": {"a": 2.693, "b": 13.713, "c": 4.263}, "sites": [["Mo", "4c", 0, 0.1076, 0.25], ["Ni", "4c", 0, 0.4473, 0.25], ["Ru", "4c", 0, 0.7821, 0.25]], "relaxed_in": "r²SCAN", "before_relaxation": {"source": "a calculated one from the Alexandria database", "space_group": "Cmcm", "cell": {"a": 2.735, "b": 13.801, "c": 4.298}, "sites": [["Mo", "4c", 0, 0.107, 0.25], ["Ni", "4c", 0, 0.4468, 0.25], ["Ru", "4c", 0, 0.7803, 0.25]]}}, "values": {"formation_energy_eV_per_atom": -0.005, "energy_above_hull_meV_per_atom": 41, "cohesive_energy_eV_per_atom": 5.53, "band_gap_eV": 0.0, "states_at_fermi_level_per_eV_per_atom": 0.84, "unenhanced_sommerfeld_coefficient_mJ_per_K2_per_mol_of_atoms": 1.98, "density_g_per_cm3": 10.79, "volume_Å3_per_atom": 13.12, "magnetic_order": "none", "dimensions_of_bonding": 3, "is_polar": false, "nearest_neighbours_Å": {"Mo–Ni": 2.58, "Ni–Ni": 2.58, "Mo–Ru": 2.61}, "neighbours": {"Mo": "6 Ni (2 at 2.58 and 4 at 2.63 Å), 4 Ru (2 at 2.61 and 2 at 2.75 Å) and 2 Mo at 2.69 Å [anticuboctahedron]", "Ni": "4 Ni (2 at 2.58 and 2 at 2.69 Å), 6 Mo (2 at 2.58 and 4 at 2.63 Å) and 2 Ru at 2.64 Å [anticuboctahedron]", "Ru": "4 Mo (2 at 2.61 and 2 at 2.75 Å), 2 Ni at 2.64 Å and 6 Ru (4 at 2.67 and 2 at 2.69 Å) [anticuboctahedron]"}, "lowest_mixture_of_other_formulas": [{"formula": "MoNi3", "space_group": "Pmmn", "share_of_atoms": 0.444, "formation_energy_eV_per_atom": -0.054, "structure_is_from": "the Materials Project"}, {"formula": "MoRu3", "space_group": "P6_3/mmc", "share_of_atoms": 0.444, "formation_energy_eV_per_atom": -0.05, "structure_is_from": "the Materials Project"}, {"formula": "Mo", "share_of_atoms": 0.111}], "energy_above_that_mixture_meV_per_atom": 41}, "notes_on_the_results": {"notes": ["No lower state came from starting with parallel or opposed spins."]}, "run_times": {"relaxation_and_ground_state": ["The learned potential PET-OMat, first guess at the structure, which DFT may not use (6 atoms): 10 s on 4 vCPUs (AMD EPYC).", "r²SCAN single point, 10 runs: from 8 s (6 atoms, 480 k-points, light settings) to 34 s (12 atoms, 200 k-points, spin-polarised, light settings) on 4 vCPUs (Intel Xeon), summing to 2.6 min.", "r²SCAN single point, 3 runs (12 atoms, spin-polarised, light settings): from 6 s (200 k-points) to 23 s (240 k-points) on 16 vCPUs, summing to 36 s.", "r²SCAN relaxation (6 atoms, 480 k-points, 5 steps): 33 s on 4 vCPUs (Intel Xeon).", "r²SCAN relaxation (6 atoms, 1,120 k-points, 5 steps): 20 s on 16 vCPUs (Intel Xeon).", "r²SCAN single point with band energies (6 atoms, 560 k-points, bands at 451 k-points): 10 s on 16 vCPUs (Intel Xeon).", "Together these used 31 vCPU-minutes."]}}